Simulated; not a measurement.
{"formula": "Ba3Sc2O5I2", "space_group": "I4/mmm", "property": "orbital make-up of the electronic states", "method": {"name": "r²SCAN+rVV10, with Löwdin's projections of the states", "program": "our DFT code", "known_error": "In our tests on 61 crystals, our DFT code and VASP agreed within 0.05 eV on a centre and 1 point on a share nine times in ten, but another choice of orbitals often changes a share by 10 to 60% of itself, and typically moves a centre by 0.1 eV, or by 0.3 for an early metal's d and 0.7 for a metal's p."}, "notes": ["Our DFT code projects the states on free atoms' orbitals, made orthogonal by Löwdin's method, and our own script averages over energy, so counts and shares are approximate.", "A shell's centre is the mean energy of the middle 80% of its filled states, over all its element's atoms, and its marks are the means around their 10% and 90% points. Its count includes its share of the bonds, so a formally empty shell has one too.", "What a shell has below the lowest energy that is counted, as in the 2s bands of N, O and F, is left out, so its count can be short.", "Energies are from the valence-band top, and states are counted down to −12 eV, or −17 for Ba 5p. A shell may have gaps between its marks, so its centre is a mean and needn't be a level. Weight in a distant band can pull a mark far out, and the centre too.", "The shares of the highest filled and the lowest empty state are means over any states that are degenerate with them. Those within 0.3 eV can differ, since a flatter band nearby can outweigh that state.", "The rest of the states lies in shells that aren't named, such as most elements' outer s, or in no orbital, as between the atoms. Most metals' empty p shells aren't projected on, so their neighbours' counts and shares take in part of that weight.", "The empty d shell of Ba is projected on for the shares, and not for the counts.", "The d shells of Ba and Sc are wide enough to take in part of the neighbours' states, so their weight in the filled states can be too high.", "These states are calculated without spin–orbit coupling, which would split Ba 5p and I 5p.", "The remaining notes are on the crystal's structure and ground state.", "The gap in r²SCAN+rVV10 is typically 20 to 30% too narrow, by our tests.", "With spin–orbit coupling a gap in r²SCAN+rVV10 is usually too narrow, so it needn't be nearer the real one than the gap without."], "values": {"filled_shells": {"Ba 5p": {"electrons_per_atom": 5.9, "centre_eV": -10.96, "lower_mark_eV": -11.6, "upper_mark_eV": -9.9}, "Sc 3d": {"electrons_per_atom": 1.3, "centre_eV": -2.31, "lower_mark_eV": -3.8, "upper_mark_eV": -1.4}, "O 2p": {"electrons_per_atom": 5.2, "centre_eV": -1.79, "lower_mark_eV": -2.9, "upper_mark_eV": -0.6}, "I 5p": {"electrons_per_atom": 5.7, "centre_eV": -1.19, "lower_mark_eV": -2.3, "upper_mark_eV": -0.4}}, "shares_within_0.3_eV_of_the_valence_band_top_percent": {"I 5p": 63, "O 2p": 31, "Ba 5d": 3, "the rest": 3}, "shares_within_0.3_eV_of_the_conduction_band_bottom_percent": {"Sc 3d": 78, "Ba 5d": 16, "O 2p": 3, "I 5p": 1, "the rest": 2}, "shares_of_the_highest_filled_state_percent": {"I 5p": 74, "O 2p": 22, "Ba 5d": 1, "the rest": 3}, "shares_of_the_lowest_empty_state_percent": {"Sc 3d": 82, "Ba 5d": 17, "the rest": 1}}, "structure": {"cell": {"a": 4.235, "c": 28.229}, "sites": [["Ba", "2a", 0, 0, 0], ["Ba", "4e", 0, 0, 0.1372], ["Sc", "4e", 0, 0, 0.4306], ["O", "2b", 0, 0, 0.5], ["O", "8g", 0, 0.5, 0.078], ["I", "4e", 0, 0, 0.3023]], "relaxed_in": "r²SCAN+rVV10", "starting_structure": "a calculated one, made by putting other elements into a structure from the Materials Project or the Crystallography Open Database and relaxing it with the learned potential PET-OMat"}, "ground_state": {"method": "r²SCAN+rVV10", "program": "our DFT code", "energy_above_hull_meV_per_atom": 8, "magnetic_order": "none"}, "notes_on_the_results": {"notes": ["The highest energy at which Ba 5p holds most of the states is −10.19 eV, and the next band begins 6.75 eV above that."]}, "run_times": {"this_property": ["Our DFT code, r²SCAN+rVV10 single point with density of states, 2 runs (12 atoms, 6×6×6 k-mesh, 13×13×13 k-mesh for the density of states): 18 to 47 s each on 16 vCPUs.", "Of these, the runs added for the analysis of the shells (methods run: r²SCAN+rVV10) used 4.8 vCPU-minutes.", "Of these, the runs added for the analysis of the band edges (methods run: r²SCAN+rVV10) used 13 vCPU-minutes.", "A calculation may also rest on runs that weren't added for it."]}}